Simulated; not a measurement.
{"formula": "Ca3LaMg4", "space_group": "P4/mmm", "property": "magnetic ground state among collinear orders", "method": {"name": "r²SCAN", "program": "dft", "known_error": "On metals with no moment on V to Ni or in an f shell in our tests, it told rightly whether a magnet has a net moment or is an antiferromagnet in 4 of 7, gave moments to 7 of 18 that have no magnetic order, and made weak magnets' moments several times too large. Its competing phases and elements may have used any of our builds. Put on one zero, their energies agreed within 0.13 meV per atom in nine of ten, but about one magnetic run in fifty ended in another state."}, "notes": ["The moments are spins alone, and a site's is that within a sphere whose radius is about 0.4 of its atom's shortest bond.", "The polarisation is averaged over about 0.1 eV."], "caution": "Some of these results are doubtful; see the notes after them.", "values": {"magnetic_order": "ferromagnetic", "kind_of_order_is_decided_in_this_method": false, "net_moment_μB_per_formula_unit": 0.44, "magnetisation_T": 0.02, "site_moments_μB": {"La": 0.18}, "spin_polarisation_at_fermi_level_percent": 7, "list_of_orders": [{"order": "spins opposed in all of the La–La pairs at 15.93 Å", "energy_meV_per_magnetic_atom": -0.5}, {"order": "parallel spins", "energy_meV_per_magnetic_atom": 0}, {"order": "no moments", "energy_meV_per_magnetic_atom": 23}]}, "structure": {"cell": {"a": 3.978, "c": 15.931}, "sites": [["Ca", "1a", 0, 0, 0], ["Ca", "2g", 0, 0, 0.2483], ["La", "1b", 0, 0, 0.5], ["Mg", "2h", 0.5, 0.5, 0.1231], ["Mg", "2h", 0.5, 0.5, 0.372]], "relaxed_in": "r²SCAN", "starting_structure": "a calculated one from the Alexandria database"}, "ground_state": {"method": "r²SCAN", "program": "dft", "energy_above_hull_meV_per_atom": 21}, "notes_on_the_results": {"notes": ["By their coarse meshes of k-points, the list's energies can be several meV off.", "The magnetic order is undecided, since the lowest states are too close to rank with confidence. One of them has opposed spins and no net moment, and the values are for another. DFT often gives a metal weak moments that the real one lacks, so this one's may not be real.", "This is the lowest state found from eight collinear starts. The list's distances and energies, per La, are from rougher runs with fewer k-points, on the structure relaxed from parallel spins. With the full k-points, and relaxed only where that promised a gain, the best other state lies 0.3 meV per La higher."]}}